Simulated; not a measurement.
{"formula": "Fe5Ni3", "space_group": "Cmmm", "property": "surface energy and work function", "of": {"face": "(0 0 1)", "terminations": ["Fe2Ni2, with Fe3Ni at 1.96 Å beneath it as cut", "Fe3Ni, with Fe2Ni2 at 1.95 Å beneath it as cut"]}, "method": {"name": "r²SCAN on a slab", "program": "dft", "known_error": "In our r²SCAN tests on four faces of Fe and Ni, work functions were 0.25 to 1.0 eV too low, and Fe's mean surface energy matched measurement; other magnets' are untested."}, "notes": ["The slab was started in the crystal's magnetic order, and no other was tried at the face.", "The surface stress is rough: in our test on one face of a metal, it went from 0.8 to 1.9 N/m with the mesh and the thickness.", "The moments are sizes, for each element's outermost atoms, however deep those lie. Each is within a sphere whose radius is about 0.4 of its atom's shortest bond, so a change in that bond at the face changes the value by that alone.", "The cut breaks 34.2 Fe–Ni (2.37 to 2.75 Å), 25.6 Fe–Fe (2.48 to 2.89 Å) and 8.5 Ni–Ni (2.58 Å) bonds per nm², for the two new faces together.", "The slab's two sides differ, so its energy and stress are their means, and any pair of numbers is in the order of the terminations.", "The slab is bare and stoichiometric. A learned potential (PET-OMat) chose its cut and starting positions, from which r²SCAN relaxed it, with its middle held. A reconstruction may have been missed, and no other thickness was tried.", "The remaining notes are on the crystal's structure and ground state.", "r²SCAN puts the magnetic metals Cr, Fe and Co too low in energy beside many of their compounds, so one that has been made can seem unstable, most of all where that element is among its competing phases.", "r²SCAN can give a metal moments that are too large, or that the real one lacks, and can choose the wrong order."], "caution": "The crystal's structure or ground state is in some doubt; see the notes after the results.", "structure": {"cell": {"a": 6.062, "b": 7.722, "c": 3.911}, "sites": [["Fe", "2a", 0, 0, 0], ["Fe", "4e", 0.25, 0.25, 0], ["Fe", "4j", 0, 0.2749, 0.5], ["Ni", "2b", 0.5, 0, 0], ["Ni", "4h", 0.2214, 0, 0.5]], "relaxed_in": "r²SCAN", "starting_structure": "a calculated one from the Alexandria database", "slab": {"atoms": 24, "thickness_A": 11.7, "surface_cell": {"a": 4.91, "b": 4.91, "gamma": 103.7}}}, "values": {"mean_surface_energy_J_per_m2": 2.38, "work_function_eV": [4.71, 4.77], "mean_tensile_surface_stress_averaged_over_directions_N_per_m": 2.4, "outer_atoms_move_out_from_slab_middle_A": [{"Fe": 0.03, "Ni": -0.09}, {"Fe": 0.03, "Ni": -0.14}], "moment_within_spheres_of_topmost_atoms_μB": [{"Fe": 3.2, "Ni": 0.86}, {"Fe": 3.05, "Ni": 0.87}], "their_moment_within_spheres_in_the_crystal_μB": [{"Fe": 3.01, "Ni": 0.9}, {"Fe": 2.87, "Ni": 0.88}]}, "ground_state": {"method": "r²SCAN", "program": "dft", "energy_above_hull_meV_per_atom": 37, "magnetic_order": "ferromagnetic"}, "notes_on_the_results": {"notes": ["The remaining notes are on the crystal's structure and ground state.", "The crystal's relaxation moved far from the starting structure."]}, "run_times": {"this_property": ["The learned potential PET-OMat, first guess at the structure, which DFT may not use (8 atoms): 9 s on 4 vCPUs (AMD EPYC).", "The learned potential PET-OMat, screening and relaxations of candidate slabs, 3 runs (at most 96 atoms): from 35 s (1 face) to 4.4 min (12 faces) on 16 vCPUs (AMD EPYC), summing to 5.9 min.", "r²SCAN relaxation in a fixed cell, 2 runs (spin-polarised, cell with vacuum, 5 steps): 2.2 min (48 atoms, 32 k-points) and 3.0 min (24 atoms, 80 k-points) on 16 vCPUs.", "r²SCAN relaxation in a fixed cell (24 atoms, 64 k-points, spin-polarised, cell with vacuum, 5 steps): 6 s on one H100 GPU.", "r²SCAN single point, 4 runs (spin-polarised): from 26 s (8 atoms, 2,448 k-points) to 4.0 min (48 atoms, 72 k-points, cell with vacuum) on 16 vCPUs, summing to 7.8 min.", "r²SCAN single point, 2 runs (8 atoms, spin-polarised): 2.5 min (2,352 k-points) and 4.7 min (2,304 k-points) on 4 vCPUs (Intel Xeon).", "r²SCAN relaxation in a fixed cell, 2 runs (spin-polarised, cell with vacuum): 4.0 min (48 atoms, 40 k-points, 6 steps) and 5.5 min (24 atoms, 80 k-points, 14 steps) on 16 vCPUs (AMD EPYC).", "r²SCAN single point, 3 runs (spin-polarised): from 79 s (16 atoms, 1,176 k-points) to 3.1 min (48 atoms, 84 k-points, cell with vacuum) on 16 vCPUs (AMD EPYC), summing to 6.7 min.", "Together these used 9.8 vCPU-hours and 6 s of an H100.", "These runs were for 5 cuts of its faces together."]}}